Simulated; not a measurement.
{"material": "amorphous Si₀.₉Al₀.₁O₁.₆₇N₀.₁₉ on 4H-SiC", "family": "amorphous insulators on GaN and silicon carbide", "design": {"channel": "4H-SiC", "host": "Si", "guest": "Al", "share": 0.1, "nitrogen": 0.1}, "what": "one periodic stack of amorphous Si₀.₉Al₀.₁O₁.₆₇N₀.₁₉ and 4H-SiC(0001), with two interfaces", "formula": "Al4C120H24N8O76Si155", "method": "Quenched from the melt with the learned potential PET-MAD, and partly relaxed in r²SCAN with the channel's inner planes held. The barriers use this stack's line-up, HSE06 edges for the channel, and dielectric-dependent PBE0 edges for the vibrating glass. The channel is two mirrored halves, whose backs are capped with hydrogen and face each other across a gap.", "check_against_measurements": {"summary": "Barriers for holes were compared with 18 photoemission values from three groups, mostly of simple oxides on GaN. A change of insulator within one group's values was 0.63 eV off, against 1.03 eV for predicting no change, but among the metal oxides alone it was hardly better than predicting no change. Barriers for electrons failed the same check (1.6 eV off, no better than no change), and oxynitrides, the interface's own dipole and the other properties are unchecked.", "properties": {"barrier for holes": {"bar": "missed, with an error in a change of 0.63 eV, where 0.5 was allowed and predicting no change gives 1.03", "least_change_taken_as_resolved": "0.65 eV"}}, "failed": {"barrier for electrons": "an error in a change of 1.63 eV, against a bar of 0.50 and 1.60 for predicting no change"}}, "known_limit": "Against 12 measured cases on GaN and SiC, ten of this method's conduction edges were within about 0.8 eV, as often high as low. MgO's was about 3 eV too low, and that of an oxide of Al and Ti 1.5 eV too high. So a change in the barrier for electrons between insulators was no better than predicting none.", "caveats": ["By our own rule, a cell is partly crystallised if its cations' strongest Bragg peak is over half a perfect crystal's. Glassy ones have 0.15 to 0.4 of it, and some lie between.", "The hybrid's gaps of these glasses can miss those of real films by about 2 eV either way. Silica's is 9.9 eV against a measured 8.9 (Afanas'ev and Stesmans, 2000), and MgO's barriers on GaN are 2.3 eV for holes and 0.1 for electrons, against a measured 1.2 and 2.8 (Supardan and colleagues, 2019)."], "against_photoemission": "This very pair wasn't compared. In the check's SiO₂ on 4H-SiC, the insulator's conduction edge over the channel's valence edge is 0.13 eV above one group's measured value, and the barrier for holes is 0.88 eV above one group's measured value. Nitrogen moves the valence edge, and this design may miss by another amount.", "quench_ps": 13.8, "partly_crystallised": false, "strongest_bragg_peak_of_the_cations": 0.237, "barriers_ev": {"electrons": 2.244, "holes": 2.705}, "r2scan_gap_at_one_k_point_ev": 2.717, "largest_force_left_ev_angstrom": 0.057, "structure_from_learned_potential": {"lattice_angstrom": [[9.228, 5.328, 0.0], [-9.228, 5.328, 0.0], [0.0, 0.0, 45.629]], "sites_fractional": [["Si", 0.9938, 0.4923, 0.6], ["Si", 0.1583, 0.8253, 0.5999], ["Si", 0.0002, 0.0009, 0.6001], ["Si", 0.1681, 0.3347, 0.6005], ["Si", 0.3342, 0.6712, 0.6022], ["Si", 0.334, 0.1676, 0.6014], ["Si", 0.4996, 0.4955, 0.6018], ["Si", 0.6692, 0.8317, 0.6017], ["Si", 0.4971, 0.9969, 0.6012], ["Si", 0.6608, 0.3318, 0.6008], ["Si", 0.8334, 0.6645, 0.6012], ["Si", 0.8322, 0.1667, 0.5988], ["C", 0.1637, 0.6611, 0.5869], ["C", 0.3286, 0.9963, 0.5882], ["C", 0.1686, 0.1683, 0.587], ["C", 0.3356, 0.5035, 0.5884], ["C", 0.5017, 0.8331, 0.5874], ["C", 0.4976, 0.3315, 0.5859], ["C", 0.6662, 0.6638, 0.5881], ["C", 0.8315, 0.9991, 0.5868], ["C", 0.6625, 0.1653, 0.5872], ["C", 0.8297, 0.4968, 0.5867], ["C", 0.9964, 0.8315, 0.5863], ["C", 0.0006, 0.3319, 0.5861], ["Si", 0.1662, 0.6653, 0.5455], ["Si", 0.3323, 0.9995, 0.546], ["Si", 0.1674, 0.1672, 0.5456], ["Si", 0.3341, 0.5011, 0.5461], ["Si", 0.5005, 0.8332, 0.5458], ["Si", 0.4996, 0.3332, 0.5452], ["Si", 0.6666, 0.6659, 0.546], ["Si", 0.8326, 0.9995, 0.5454], ["Si", 0.6654, 0.1663, 0.5455], ["Si", 0.8324, 0.4995, 0.5454], ["Si", 0.9992, 0.8328, 0.5453], ["Si", 0.0006, 0.3335, 0.545], ["C", 0.1667, 0.5, 0.5317], ["C", 0.3333, 0.8333, 0.5317], ["C", 0.1667, 1.0, 0.5317], ["C", 0.3333, 0.3333, 0.5317], ["C", 0.5, 0.6667, 0.5317], ["C", 0.5, 0.1667, 0.5317], ["C", 0.6667, 0.5, 0.5317], ["C", 0.8333, 0.8333, 0.5317], ["C", 0.6667, 1.0, 0.5317], ["C", 0.8333, 0.3333, 0.5317], ["C", 0.0, 0.6667, 0.5317], ["C", 0.0, 0.1667, 0.5317], ["Si", 0.1667, 0.5, 0.4902], ["Si", 0.3333, 0.8333, 0.4902], ["Si", 0.1667, 1.0, 0.4902], ["Si", 0.3333, 0.3333, 0.4902], ["Si", 0.5, 0.6667, 0.4902], ["Si", 0.5, 0.1667, 0.4902], ["Si", 0.6667, 0.5, 0.4902], ["Si", 0.8333, 0.8333, 0.4902], ["Si", 0.6667, 1.0, 0.4902], ["Si", 0.8333, 0.3333, 0.4902], ["Si", 0.0, 0.6667, 0.4902], ["Si", 0.0, 0.1667, 0.4902], ["C", 0.1667, 0.6667, 0.4764], ["C", 0.3333, 0.0, 0.4764], ["C", 0.1667, 0.1667, 0.4764], ["C", 0.3333, 0.5, 0.4764], ["C", 0.5, 0.8333, 0.4764], ["C", 0.5, 0.3333, 0.4764], ["C", 0.6667, 0.6667, 0.4764], ["C", 0.8333, 0.0, 0.4764], ["C", 0.6667, 0.1667, 0.4764], ["C", 0.8333, 0.5, 0.4764], ["C", 0.0, 0.8333, 0.4764], ["C", 0.0, 0.3333, 0.4764], ["Si", 0.1667, 0.6667, 0.435], ["Si", 0.3333, 0.0, 0.435], ["Si", 0.1667, 0.1667, 0.435], ["Si", 0.3333, 0.5, 0.435], ["Si", 0.5, 0.8333, 0.435], ["Si", 0.5, 0.3333, 0.435], ["Si", 0.6667, 0.6667, 0.435], ["Si", 0.8333, 0.0, 0.435], ["Si", 0.6667, 0.1667, 0.435], ["Si", 0.8333, 0.5, 0.435], ["Si", 0.0, 0.8333, 0.435], ["Si", 0.0, 0.3333, 0.435], ["C", 1.0, 0.5, 0.4214], ["C", 0.1667, 0.8333, 0.4214], ["C", 0.0, 0.0, 0.4214], ["C", 0.1667, 0.3333, 0.4214], ["C", 0.3333, 0.6667, 0.4214], ["C", 0.3333, 0.1667, 0.4214], ["C", 0.5, 0.5, 0.4214], ["C", 0.6667, 0.8333, 0.4214], ["C", 0.5, 1.0, 0.4214], ["C", 0.6667, 0.3333, 0.4214], ["C", 0.8333, 0.6667, 0.4214], ["C", 0.8333, 0.1667, 0.4214], ["Si", 1.0, 0.5, 0.3799], ["Si", 0.1667, 0.8333, 0.3799], ["Si", 0.0, 0.0, 0.3799], ["Si", 0.1667, 0.3333, 0.3799], ["Si", 0.3333, 0.6667, 0.3799], ["Si", 0.3333, 0.1667, 0.3799], ["Si", 0.5, 0.5, 0.3799], ["Si", 0.6667, 0.8333, 0.3799], ["Si", 0.5, 1.0, 0.3799], ["Si", 0.6667, 0.3333, 0.3799], ["Si", 0.8333, 0.6667, 0.3799], ["Si", 0.8333, 0.1667, 0.3799], ["C", 0.1667, 0.6667, 0.366], ["C", 0.3333, 0.0, 0.366], ["C", 0.1667, 0.1667, 0.366], ["C", 0.3333, 0.5, 0.366], ["C", 0.5, 0.8333, 0.366], ["C", 0.5, 0.3333, 0.366], ["C", 0.6667, 0.6667, 0.366], ["C", 0.8333, 0.0, 0.366], ["C", 0.6667, 0.1667, 0.366], ["C", 0.8333, 0.5, 0.366], ["C", 0.0, 0.8333, 0.366], ["C", 0.0, 0.3333, 0.366], ["H", 0.1667, 0.6667, 0.3426], ["H", 0.3333, 0.0, 0.3426], ["H", 0.1667, 0.1667, 0.3426], ["H", 0.3333, 0.5, 0.3426], ["H", 0.5, 0.8333, 0.3426], ["H", 0.5, 0.3333, 0.3426], ["H", 0.6667, 0.6667, 0.3426], ["H", 0.8333, 0.0, 0.3426], ["H", 0.6667, 0.1667, 0.3426], ["H", 0.8333, 0.5, 0.3426], ["H", 0.0, 0.8333, 0.3426], ["H", 0.0, 0.3333, 0.3426], ["Si", 0.004, 0.5045, 0.9993], ["Si", 0.1696, 0.8514, 0.9971], ["Si", 0.996, 0.004, 0.0017], ["Si", 0.1656, 0.3367, 0.0013], ["Si", 0.3298, 0.667, 0.9988], ["Si", 0.3393, 0.1731, 0.0029], ["Si", 0.4897, 0.4935, 0.0012], ["Si", 0.666, 0.8382, 0.9997], ["Si", 0.4972, 0.0068, 0.9983], ["Si", 0.6691, 0.3438, 0.9997], ["Si", 0.8356, 0.6701, 0.9993], ["Si", 0.8324, 0.1712, 0.0017], ["C", 0.1674, 0.6771, 0.0116], ["C", 0.3336, 0.0036, 0.0144], ["C", 0.1674, 0.1697, 0.0136], ["C", 0.3303, 0.5041, 0.015], ["C", 0.4976, 0.8367, 0.0116], ["C", 0.503, 0.3373, 0.0162], ["C", 0.6645, 0.6672, 0.0116], ["C", 0.8308, 0.0028, 0.0154], ["C", 0.6649, 0.1716, 0.0128], ["C", 0.8385, 0.5058, 0.0132], ["C", 0.9996, 0.8375, 0.0131], ["C", 0.9995, 0.3373, 0.0146], ["Si", 0.1668, 0.6692, 0.0542], ["Si", 0.3333, 0.9997, 0.0554], ["Si", 0.1668, 0.1674, 0.0554], ["Si", 0.3327, 0.5009, 0.0556], ["Si", 0.4993, 0.8338, 0.0544], ["Si", 0.5008, 0.3339, 0.0562], ["Si", 0.6664, 0.6667, 0.0545], ["Si", 0.8327, 0.0002, 0.0559], ["Si", 0.6657, 0.1674, 0.0548], ["Si", 0.8345, 0.5009, 0.0549], ["Si", 0.0003, 0.8334, 0.055], ["Si", 0.9999, 0.3343, 0.0556], ["C", 0.1667, 0.5, 0.0689], ["C", 0.3333, 0.8333, 0.0689], ["C", 0.1667, 1.0, 0.0689], ["C", 0.3333, 0.3333, 0.0689], ["C", 0.5, 0.6667, 0.0689], ["C", 0.5, 0.1667, 0.0689], ["C", 0.6667, 0.5, 0.0689], ["C", 0.8333, 0.8333, 0.0689], ["C", 0.6667, 1.0, 0.0689], ["C", 0.8333, 0.3333, 0.0689], ["C", 0.0, 0.6667, 0.0689], ["C", 0.0, 0.1667, 0.0689], ["Si", 0.1667, 0.5, 0.1104], ["Si", 0.3333, 0.8333, 0.1104], ["Si", 0.1667, 1.0, 0.1104], ["Si", 0.3333, 0.3333, 0.1104], ["Si", 0.5, 0.6667, 0.1104], ["Si", 0.5, 0.1667, 0.1104], ["Si", 0.6667, 0.5, 0.1104], ["Si", 0.8333, 0.8333, 0.1104], ["Si", 0.6667, 1.0, 0.1104], ["Si", 0.8333, 0.3333, 0.1104], ["Si", 0.0, 0.6667, 0.1104], ["Si", 0.0, 0.1667, 0.1104], ["C", 0.1667, 0.6667, 0.1242], ["C", 0.3333, 0.0, 0.1242], ["C", 0.1667, 0.1667, 0.1242], ["C", 0.3333, 0.5, 0.1242], ["C", 0.5, 0.8333, 0.1242], ["C", 0.5, 0.3333, 0.1242], ["C", 0.6667, 0.6667, 0.1242], ["C", 0.8333, 0.0, 0.1242], ["C", 0.6667, 0.1667, 0.1242], ["C", 0.8333, 0.5, 0.1242], ["C", 0.0, 0.8333, 0.1242], ["C", 0.0, 0.3333, 0.1242], ["Si", 0.1667, 0.6667, 0.1656], ["Si", 0.3333, 0.0, 0.1656], ["Si", 0.1667, 0.1667, 0.1656], ["Si", 0.3333, 0.5, 0.1656], ["Si", 0.5, 0.8333, 0.1656], ["Si", 0.5, 0.3333, 0.1656], ["Si", 0.6667, 0.6667, 0.1656], ["Si", 0.8333, 0.0, 0.1656], ["Si", 0.6667, 0.1667, 0.1656], ["Si", 0.8333, 0.5, 0.1656], ["Si", 0.0, 0.8333, 0.1656], ["Si", 0.0, 0.3333, 0.1656], ["C", 1.0, 0.5, 0.1792], ["C", 0.1667, 0.8333, 0.1792], ["C", 0.0, 0.0, 0.1792], ["C", 0.1667, 0.3333, 0.1792], ["C", 0.3333, 0.6667, 0.1792], ["C", 0.3333, 0.1667, 0.1792], ["C", 0.5, 0.5, 0.1792], ["C", 0.6667, 0.8333, 0.1792], ["C", 0.5, 1.0, 0.1792], ["C", 0.6667, 0.3333, 0.1792], ["C", 0.8333, 0.6667, 0.1792], ["C", 0.8333, 0.1667, 0.1792], ["Si", 1.0, 0.5, 0.2207], ["Si", 0.1667, 0.8333, 0.2207], ["Si", 0.0, 0.0, 0.2207], ["Si", 0.1667, 0.3333, 0.2207], ["Si", 0.3333, 0.6667, 0.2207], ["Si", 0.3333, 0.1667, 0.2207], ["Si", 0.5, 0.5, 0.2207], ["Si", 0.6667, 0.8333, 0.2207], ["Si", 0.5, 1.0, 0.2207], ["Si", 0.6667, 0.3333, 0.2207], ["Si", 0.8333, 0.6667, 0.2207], ["Si", 0.8333, 0.1667, 0.2207], ["C", 0.1667, 0.6667, 0.2345], ["C", 0.3333, 0.0, 0.2345], ["C", 0.1667, 0.1667, 0.2345], ["C", 0.3333, 0.5, 0.2345], ["C", 0.5, 0.8333, 0.2345], ["C", 0.5, 0.3333, 0.2345], ["C", 0.6667, 0.6667, 0.2345], ["C", 0.8333, 0.0, 0.2345], ["C", 0.6667, 0.1667, 0.2345], ["C", 0.8333, 0.5, 0.2345], ["C", 0.0, 0.8333, 0.2345], ["C", 0.0, 0.3333, 0.2345], ["H", 0.1667, 0.6667, 0.258], ["H", 0.3333, 0.0, 0.258], ["H", 0.1667, 0.1667, 0.258], ["H", 0.3333, 0.5, 0.258], ["H", 0.5, 0.8333, 0.258], ["H", 0.5, 0.3333, 0.258], ["H", 0.6667, 0.6667, 0.258], ["H", 0.8333, 0.0, 0.258], ["H", 0.6667, 0.1667, 0.258], ["H", 0.8333, 0.5, 0.258], ["H", 0.0, 0.8333, 0.258], ["H", 0.0, 0.3333, 0.258], ["O", 0.8518, 0.6577, 0.6373], ["O", 0.061, 0.9008, 0.6831], ["O", 0.075, 0.215, 0.8867], ["O", 0.634, 0.1661, 0.7776], ["O", 0.8321, 0.1556, 0.9659], ["O", 0.8645, 0.9686, 0.8645], ["Si", 0.172, 0.3322, 0.6709], ["O", 0.8362, 0.0323, 0.9169], ["O", 0.5996, 0.4037, 0.8748], ["O", 0.1563, 0.3458, 0.9656], ["Si", 0.4252, 0.9086, 0.8239], ["O", 0.3409, 0.938, 0.913], ["Si", 0.7918, 0.8115, 0.848], ["O", 0.9191, 0.8309, 0.8265], ["O", 0.7784, 0.2764, 0.8182], ["Si", 0.8495, 0.1585, 0.6977], ["Si", 0.4143, 0.8457, 0.6593], ["O", 0.6803, 0.8236, 0.6372], ["Si", 0.2141, 0.3759, 0.8923], ["Si", 0.0386, 0.649, 0.8527], ["Si", 0.7561, 0.5464, 0.8803], ["O", 0.8254, 0.0644, 0.7878], ["O", 0.3827, 0.9666, 0.7934], ["O", 0.4925, 0.3278, 0.6881], ["O", 0.3398, 0.2189, 0.8602], ["N", 0.9696, 0.4834, 0.6387], ["O", 0.3029, 0.4728, 0.6864], ["O", 0.4638, 0.9426, 0.7411], ["O", 0.7226, 0.8233, 0.7436], ["Si", 0.4151, 0.779, 0.7523], ["O", 0.0411, 0.9669, 0.9094], ["O", 0.0231, 0.4972, 0.9631], ["O", 0.3582, 0.1888, 0.6373], ["O", 0.3486, 0.3651, 0.9052], ["O", 0.164, 0.4605, 0.9154], ["O", 0.4476, 0.5447, 0.7963], ["Si", 0.7568, 0.5294, 0.9412], ["O", 0.6028, 0.0012, 0.8244], ["Si", 0.291, 0.8508, 0.8833], ["Si", 0.0569, 0.936, 0.9433], ["N", 0.9719, 0.9987, 0.9639], ["O", 0.1594, 0.1892, 0.6834], ["O", 0.3058, 0.6348, 0.9631], ["Si", 0.8839, 0.3215, 0.6566], ["O", 0.6952, 0.7173, 0.6904], ["Si", 0.3069, 0.5038, 0.7213], ["O", 0.0576, 0.8505, 0.7786], ["N", 0.4509, 0.2108, 0.92], ["O", 0.0089, 0.0092, 0.7427], ["Si", 0.727, 0.1165, 0.8029], ["Si", 0.2807, 0.6162, 0.8553], ["O", 0.3682, 0.948, 0.8537], ["Si", 0.1488, 0.8264, 0.6939], ["O", 0.5273, 0.8069, 0.7792], ["Si", 0.1199, 0.5276, 0.76], ["O", 0.5001, 0.242, 0.8162], ["O", 0.1466, 0.4803, 0.7278], ["Si", 0.1641, 0.4879, 0.95], ["O", 0.8444, 0.1499, 0.7322], ["Al", 0.0163, 0.0242, 0.6718], ["O", 0.8448, 0.5518, 0.9106], ["N", 0.839, 0.0084, 0.6829], ["Si", 0.6588, 0.3076, 0.8018], ["Si", 0.9899, 0.6474, 0.6505], ["O", 0.1016, 0.7442, 0.8232], ["Si", 0.9569, 0.0485, 0.8932], ["Si", 0.5071, 0.707, 0.8077], ["Si", 0.0739, 0.8728, 0.8129], ["Si", 0.0396, 0.8787, 0.7452], ["Si", 0.8241, 0.013, 0.9515], ["N", 0.348, 0.3991, 0.7435], ["O", 0.4447, 0.4444, 0.9676], ["O", 0.3049, 0.8591, 0.6819], ["O", 0.3426, 0.7, 0.6381], ["O", 0.1307, 0.7861, 0.635], ["O", 0.368, 0.183, 0.9672], ["O", 0.0042, 0.0075, 0.6345], ["O", 0.1679, 0.8666, 0.7287], ["O", 0.8389, 0.1892, 0.634], ["O", 0.2495, 0.6956, 0.7646], ["Al", 0.8477, 0.0096, 0.752], ["O", 0.4795, 0.0153, 0.9626], ["O", 0.606, 0.505, 0.9273], ["O", 0.1066, 0.5449, 0.8517], ["O", 0.75, 0.6944, 0.8744], ["O", 0.8532, 0.6743, 0.9624], ["O", 0.7664, 0.2431, 0.6836], ["O", 0.1143, 0.7689, 0.8792], ["O", 0.2812, 0.2778, 0.8022], ["O", 0.5013, 0.4721, 0.6376], ["O", 0.1994, 0.0308, 0.8221], ["O", 0.5412, 0.8519, 0.6797], ["Si", 0.7246, 0.699, 0.7245], ["O", 0.4443, 0.186, 0.7479], ["Si", 0.4993, 0.3485, 0.9472], ["O", 0.1654, 0.4329, 0.7821], ["Si", 0.6904, 0.852, 0.6726], ["N", 0.3809, 0.7273, 0.8271], ["O", 0.9628, 0.5127, 0.7601], ["O", 0.6836, 0.8664, 0.9639], ["O", 0.3325, 0.7234, 0.8838], ["O", 0.173, 0.3485, 0.636], ["Si", 0.3075, 0.4085, 0.7801], ["Al", 0.4723, 0.3413, 0.7266], ["Al", 0.8179, 0.5407, 0.755], ["O", 0.8656, 0.5521, 0.8547], ["O", 0.4238, 0.6754, 0.7274], ["O", 0.4874, 0.9848, 0.637], ["O", 0.0061, 0.309, 0.6797], ["N", 0.6662, 0.3763, 0.9632], ["N", 0.1835, 0.9111, 0.9591], ["Si", 0.3742, 0.0485, 0.9407], ["O", 0.7142, 0.4573, 0.786], ["O", 0.287, 0.4713, 0.8627], ["Si", 0.4398, 0.2958, 0.889], ["O", 0.6546, 0.5203, 0.7331], ["Si", 0.3318, 0.1952, 0.825], ["Si", 0.499, 0.3294, 0.6531], ["Si", 0.4646, 0.0618, 0.7632], ["O", 0.8881, 0.7186, 0.7362], ["O", 0.6425, 0.3303, 0.6373], ["O", 0.652, 0.7627, 0.8274], ["O", 0.0291, 0.6552, 0.6851]]}, "structure_after_r2scan": {"lattice_angstrom": [[9.228, 5.328, 0.0], [-9.228, 5.328, 0.0], [0.0, 0.0, 45.629]], "sites_fractional": [["Si", 0.9947, 0.491, 0.5998], ["Si", 0.1599, 0.8243, 0.5998], ["Si", 0.002, 0.9998, 0.6], ["Si", 0.1691, 0.3335, 0.6001], ["Si", 0.3356, 0.6695, 0.6018], ["Si", 0.3351, 0.1663, 0.6011], ["Si", 0.5006, 0.4943, 0.6017], ["Si", 0.6709, 0.8305, 0.6016], ["Si", 0.4985, 0.9953, 0.6012], ["Si", 0.6621, 0.3304, 0.6006], ["Si", 0.835, 0.6635, 0.601], ["Si", 0.8335, 0.1654, 0.5987], ["C", 0.1652, 0.6602, 0.5869], ["C", 0.3302, 0.9952, 0.5883], ["C", 0.1696, 0.1674, 0.587], ["C", 0.3366, 0.5021, 0.5883], ["C", 0.5033, 0.832, 0.5873], ["C", 0.4989, 0.3306, 0.5858], ["C", 0.6672, 0.6626, 0.5882], ["C", 0.8331, 0.9982, 0.5869], ["C", 0.6638, 0.164, 0.5873], ["C", 0.8307, 0.4958, 0.5866], ["C", 0.9981, 0.8308, 0.5862], ["C", 0.0016, 0.3307, 0.586], ["Si", 0.1664, 0.665, 0.5455], ["Si", 0.3324, 0.9992, 0.546], ["Si", 0.1676, 0.167, 0.5456], ["Si", 0.3344, 0.5009, 0.5461], ["Si", 0.5009, 0.833, 0.5458], ["Si", 0.4998, 0.333, 0.5452], ["Si", 0.6667, 0.6656, 0.546], ["Si", 0.8328, 0.9993, 0.5455], ["Si", 0.6654, 0.166, 0.5456], ["Si", 0.8324, 0.4993, 0.5454], ["Si", 0.9994, 0.8327, 0.5453], ["Si", 0.0007, 0.3334, 0.545], ["C", 0.1667, 0.5, 0.5317], ["C", 0.3333, 0.8333, 0.5317], ["C", 0.1667, 1.0, 0.5317], ["C", 0.3333, 0.3333, 0.5317], ["C", 0.5, 0.6667, 0.5317], ["C", 0.5, 0.1667, 0.5317], ["C", 0.6667, 0.5, 0.5317], ["C", 0.8333, 0.8333, 0.5317], ["C", 0.6667, 1.0, 0.5317], ["C", 0.8333, 0.3333, 0.5317], ["C", 0.0, 0.6667, 0.5317], ["C", 0.0, 0.1667, 0.5317], ["Si", 0.1667, 0.5, 0.4902], ["Si", 0.3333, 0.8333, 0.4902], ["Si", 0.1667, 1.0, 0.4902], ["Si", 0.3333, 0.3333, 0.4902], ["Si", 0.5, 0.6667, 0.4902], ["Si", 0.5, 0.1667, 0.4902], ["Si", 0.6667, 0.5, 0.4902], ["Si", 0.8333, 0.8333, 0.4902], ["Si", 0.6667, 1.0, 0.4902], ["Si", 0.8333, 0.3333, 0.4902], ["Si", 0.0, 0.6667, 0.4902], ["Si", 0.0, 0.1667, 0.4902], ["C", 0.1667, 0.6667, 0.4764], ["C", 0.3333, 0.0, 0.4764], ["C", 0.1667, 0.1667, 0.4764], ["C", 0.3333, 0.5, 0.4764], ["C", 0.5, 0.8333, 0.4764], ["C", 0.5, 0.3333, 0.4764], ["C", 0.6667, 0.6667, 0.4764], ["C", 0.8333, 0.0, 0.4764], ["C", 0.6667, 0.1667, 0.4764], ["C", 0.8333, 0.5, 0.4764], ["C", 0.0, 0.8333, 0.4764], ["C", 0.0, 0.3333, 0.4764], ["Si", 0.1667, 0.6667, 0.435], ["Si", 0.3333, 0.0, 0.435], ["Si", 0.1667, 0.1667, 0.435], ["Si", 0.3333, 0.5, 0.435], ["Si", 0.5, 0.8333, 0.435], ["Si", 0.5, 0.3333, 0.435], ["Si", 0.6667, 0.6667, 0.435], ["Si", 0.8333, 0.0, 0.435], ["Si", 0.6667, 0.1667, 0.435], ["Si", 0.8333, 0.5, 0.435], ["Si", 0.0, 0.8333, 0.435], ["Si", 0.0, 0.3333, 0.435], ["C", 1.0, 0.5, 0.4214], ["C", 0.1667, 0.8333, 0.4214], ["C", 0.0, 0.0, 0.4214], ["C", 0.1667, 0.3333, 0.4214], ["C", 0.3333, 0.6667, 0.4214], ["C", 0.3333, 0.1667, 0.4214], ["C", 0.5, 0.5, 0.4214], ["C", 0.6667, 0.8333, 0.4214], ["C", 0.5, 1.0, 0.4214], ["C", 0.6667, 0.3333, 0.4214], ["C", 0.8333, 0.6667, 0.4214], ["C", 0.8333, 0.1667, 0.4214], ["Si", 1.0, 0.5, 0.3799], ["Si", 0.1667, 0.8333, 0.3799], ["Si", 0.0, 0.0, 0.3799], ["Si", 0.1667, 0.3333, 0.3799], ["Si", 0.3333, 0.6667, 0.3799], ["Si", 0.3333, 0.1667, 0.3799], ["Si", 0.5, 0.5, 0.3799], ["Si", 0.6667, 0.8333, 0.3799], ["Si", 0.5, 1.0, 0.3799], ["Si", 0.6667, 0.3333, 0.3799], ["Si", 0.8333, 0.6667, 0.3799], ["Si", 0.8333, 0.1667, 0.3799], ["C", 0.1667, 0.6667, 0.366], ["C", 0.3333, 0.0, 0.366], ["C", 0.1667, 0.1667, 0.366], ["C", 0.3333, 0.5, 0.366], ["C", 0.5, 0.8333, 0.366], ["C", 0.5, 0.3333, 0.366], ["C", 0.6667, 0.6667, 0.366], ["C", 0.8333, 0.0, 0.366], ["C", 0.6667, 0.1667, 0.366], ["C", 0.8333, 0.5, 0.366], ["C", 0.0, 0.8333, 0.366], ["C", 0.0, 0.3333, 0.366], ["H", 0.1667, 0.6667, 0.3426], ["H", 0.3333, 0.0, 0.3426], ["H", 0.1667, 0.1667, 0.3426], ["H", 0.3333, 0.5, 0.3426], ["H", 0.5, 0.8333, 0.3426], ["H", 0.5, 0.3333, 0.3426], ["H", 0.6667, 0.6667, 0.3426], ["H", 0.8333, 0.0, 0.3426], ["H", 0.6667, 0.1667, 0.3426], ["H", 0.8333, 0.5, 0.3426], ["H", 0.0, 0.8333, 0.3426], ["H", 0.0, 0.3333, 0.3426], ["Si", 0.0038, 0.5022, 0.9991], ["Si", 0.1698, 0.8489, 0.9972], ["Si", 0.996, 0.0021, 0.0015], ["Si", 0.1654, 0.3346, 0.0012], ["Si", 0.3296, 0.6646, 0.9987], ["Si", 0.3395, 0.1716, 0.0026], ["Si", 0.4898, 0.4917, 0.0009], ["Si", 0.6657, 0.8363, 0.9994], ["Si", 0.4975, 0.0046, 0.9983], ["Si", 0.6692, 0.3417, 0.9998], ["Si", 0.8355, 0.6682, 0.9992], ["Si", 0.8323, 0.169, 0.0014], ["C", 0.1673, 0.6751, 0.0115], ["C", 0.3339, 0.0023, 0.0144], ["C", 0.1674, 0.1681, 0.0133], ["C", 0.3307, 0.5022, 0.0148], ["C", 0.4974, 0.8346, 0.0114], ["C", 0.5028, 0.3358, 0.0161], ["C", 0.6644, 0.6658, 0.0113], ["C", 0.8307, 0.0012, 0.0152], ["C", 0.6652, 0.1699, 0.0127], ["C", 0.8387, 0.5043, 0.0132], ["C", 0.9996, 0.8359, 0.013], ["C", 0.9989, 0.3351, 0.0145], ["Si", 0.1667, 0.6689, 0.0541], ["Si", 0.3333, 0.9995, 0.0553], ["Si", 0.1668, 0.1671, 0.0553], ["Si", 0.3328, 0.5006, 0.0555], ["Si", 0.4991, 0.8333, 0.0542], ["Si", 0.5008, 0.3336, 0.0561], ["Si", 0.6662, 0.6663, 0.0543], ["Si", 0.8327, 0.9999, 0.0558], ["Si", 0.6658, 0.1671, 0.0547], ["Si", 0.8347, 0.5006, 0.0548], ["Si", 0.0003, 0.8331, 0.0549], ["Si", 0.9996, 0.3338, 0.0554], ["C", 0.1667, 0.5, 0.0689], ["C", 0.3333, 0.8333, 0.0689], ["C", 0.1667, 1.0, 0.0689], ["C", 0.3333, 0.3333, 0.0689], ["C", 0.5, 0.6667, 0.0689], ["C", 0.5, 0.1667, 0.0689], ["C", 0.6667, 0.5, 0.0689], ["C", 0.8333, 0.8333, 0.0689], ["C", 0.6667, 1.0, 0.0689], ["C", 0.8333, 0.3333, 0.0689], ["C", 0.0, 0.6667, 0.0689], ["C", 0.0, 0.1667, 0.0689], ["Si", 0.1667, 0.5, 0.1104], ["Si", 0.3333, 0.8333, 0.1104], ["Si", 0.1667, 1.0, 0.1104], ["Si", 0.3333, 0.3333, 0.1104], ["Si", 0.5, 0.6667, 0.1104], ["Si", 0.5, 0.1667, 0.1104], ["Si", 0.6667, 0.5, 0.1104], ["Si", 0.8333, 0.8333, 0.1104], ["Si", 0.6667, 1.0, 0.1104], ["Si", 0.8333, 0.3333, 0.1104], ["Si", 0.0, 0.6667, 0.1104], ["Si", 0.0, 0.1667, 0.1104], ["C", 0.1667, 0.6667, 0.1242], ["C", 0.3333, 0.0, 0.1242], ["C", 0.1667, 0.1667, 0.1242], ["C", 0.3333, 0.5, 0.1242], ["C", 0.5, 0.8333, 0.1242], ["C", 0.5, 0.3333, 0.1242], ["C", 0.6667, 0.6667, 0.1242], ["C", 0.8333, 0.0, 0.1242], ["C", 0.6667, 0.1667, 0.1242], ["C", 0.8333, 0.5, 0.1242], ["C", 0.0, 0.8333, 0.1242], ["C", 0.0, 0.3333, 0.1242], ["Si", 0.1667, 0.6667, 0.1656], ["Si", 0.3333, 0.0, 0.1656], ["Si", 0.1667, 0.1667, 0.1656], ["Si", 0.3333, 0.5, 0.1656], ["Si", 0.5, 0.8333, 0.1656], ["Si", 0.5, 0.3333, 0.1656], ["Si", 0.6667, 0.6667, 0.1656], ["Si", 0.8333, 0.0, 0.1656], ["Si", 0.6667, 0.1667, 0.1656], ["Si", 0.8333, 0.5, 0.1656], ["Si", 0.0, 0.8333, 0.1656], ["Si", 0.0, 0.3333, 0.1656], ["C", 1.0, 0.5, 0.1792], ["C", 0.1667, 0.8333, 0.1792], ["C", 0.0, 0.0, 0.1792], ["C", 0.1667, 0.3333, 0.1792], ["C", 0.3333, 0.6667, 0.1792], ["C", 0.3333, 0.1667, 0.1792], ["C", 0.5, 0.5, 0.1792], ["C", 0.6667, 0.8333, 0.1792], ["C", 0.5, 1.0, 0.1792], ["C", 0.6667, 0.3333, 0.1792], ["C", 0.8333, 0.6667, 0.1792], ["C", 0.8333, 0.1667, 0.1792], ["Si", 1.0, 0.5, 0.2207], ["Si", 0.1667, 0.8333, 0.2207], ["Si", 0.0, 0.0, 0.2207], ["Si", 0.1667, 0.3333, 0.2207], ["Si", 0.3333, 0.6667, 0.2207], ["Si", 0.3333, 0.1667, 0.2207], ["Si", 0.5, 0.5, 0.2207], ["Si", 0.6667, 0.8333, 0.2207], ["Si", 0.5, 1.0, 0.2207], ["Si", 0.6667, 0.3333, 0.2207], ["Si", 0.8333, 0.6667, 0.2207], ["Si", 0.8333, 0.1667, 0.2207], ["C", 0.1667, 0.6667, 0.2345], ["C", 0.3333, 0.0, 0.2345], ["C", 0.1667, 0.1667, 0.2345], ["C", 0.3333, 0.5, 0.2345], ["C", 0.5, 0.8333, 0.2345], ["C", 0.5, 0.3333, 0.2345], ["C", 0.6667, 0.6667, 0.2345], ["C", 0.8333, 0.0, 0.2345], ["C", 0.6667, 0.1667, 0.2345], ["C", 0.8333, 0.5, 0.2345], ["C", 0.0, 0.8333, 0.2345], ["C", 0.0, 0.3333, 0.2345], ["H", 0.1667, 0.6667, 0.258], ["H", 0.3333, 0.0, 0.258], ["H", 0.1667, 0.1667, 0.258], ["H", 0.3333, 0.5, 0.258], ["H", 0.5, 0.8333, 0.258], ["H", 0.5, 0.3333, 0.258], ["H", 0.6667, 0.6667, 0.258], ["H", 0.8333, 0.0, 0.258], ["H", 0.6667, 0.1667, 0.258], ["H", 0.8333, 0.5, 0.258], ["H", 0.0, 0.8333, 0.258], ["H", 0.0, 0.3333, 0.258], ["O", 0.8545, 0.6564, 0.6372], ["O", 0.0694, 0.9019, 0.6837], ["O", 0.0758, 0.2102, 0.8867], ["O", 0.6404, 0.1584, 0.7776], ["O", 0.8321, 0.1522, 0.9655], ["O", 0.8667, 0.9641, 0.864], ["Si", 0.1763, 0.3301, 0.6704], ["O", 0.835, 0.0268, 0.9164], ["O", 0.6024, 0.3997, 0.8748], ["O", 0.1556, 0.3424, 0.9655], ["Si", 0.432, 0.9017, 0.824], ["O", 0.3411, 0.9344, 0.9127], ["Si", 0.7968, 0.8062, 0.8479], ["O", 0.9248, 0.826, 0.8267], ["O", 0.7845, 0.2695, 0.8182], ["Si", 0.8552, 0.1553, 0.6978], ["Si", 0.4185, 0.8411, 0.659], ["O", 0.6843, 0.8219, 0.6371], ["Si", 0.2162, 0.3706, 0.8925], ["Si", 0.0417, 0.6403, 0.8528], ["Si", 0.7598, 0.5407, 0.8804], ["O", 0.8321, 0.0582, 0.7877], ["O", 0.3898, 0.9595, 0.7933], ["O", 0.4962, 0.3243, 0.6878], ["O", 0.3442, 0.2144, 0.8599], ["N", 0.9701, 0.4804, 0.6387], ["O", 0.3083, 0.4694, 0.686], ["O", 0.4719, 0.9357, 0.7411], ["O", 0.7305, 0.8184, 0.7434], ["Si", 0.4213, 0.7714, 0.7522], ["O", 0.0396, 0.9608, 0.9091], ["O", 0.0229, 0.4942, 0.9628], ["O", 0.3595, 0.1872, 0.637], ["O", 0.3489, 0.3569, 0.9053], ["O", 0.1662, 0.4562, 0.9153], ["O", 0.4524, 0.5352, 0.7965], ["Si", 0.7575, 0.5255, 0.9413], ["O", 0.6093, 0.9945, 0.8245], ["Si", 0.2945, 0.8446, 0.8834], ["Si", 0.0557, 0.9304, 0.9431], ["N", 0.9714, 0.9946, 0.9635], ["O", 0.164, 0.1873, 0.6828], ["O", 0.3048, 0.6312, 0.9629], ["Si", 0.8878, 0.3188, 0.6566], ["O", 0.7029, 0.7144, 0.6901], ["Si", 0.3127, 0.4964, 0.7211], ["O", 0.0627, 0.8439, 0.7788], ["N", 0.4536, 0.2058, 0.9199], ["O", 0.0165, 0.0042, 0.7427], ["Si", 0.7338, 0.1097, 0.8031], ["Si", 0.2859, 0.6102, 0.8554], ["O", 0.3735, 0.9404, 0.8537], ["Si", 0.1534, 0.8228, 0.6938], ["O", 0.5328, 0.7979, 0.7791], ["Si", 0.1262, 0.5207, 0.7599], ["O", 0.5061, 0.2341, 0.8162], ["O", 0.1525, 0.4732, 0.7277], ["Si", 0.1636, 0.4843, 0.9499], ["O", 0.853, 0.1462, 0.7322], ["Al", 0.0217, 0.0218, 0.6715], ["O", 0.8461, 0.5457, 0.911], ["N", 0.8437, 0.0053, 0.6827], ["Si", 0.6648, 0.3001, 0.8018], ["Si", 0.9916, 0.6449, 0.6504], ["O", 0.1025, 0.7336, 0.8231], ["Si", 0.9568, 0.0435, 0.893], ["Si", 0.5117, 0.698, 0.8076], ["Si", 0.0788, 0.8651, 0.8131], ["Si", 0.0459, 0.8729, 0.7454], ["Si", 0.8242, 0.0095, 0.9512], ["N", 0.353, 0.3908, 0.7432], ["O", 0.4448, 0.4401, 0.9673], ["O", 0.3078, 0.852, 0.6817], ["O", 0.345, 0.6962, 0.6378], ["O", 0.1319, 0.7833, 0.6349], ["O", 0.3706, 0.1798, 0.9668], ["O", 0.009, 0.004, 0.6344], ["O", 0.1735, 0.8603, 0.7288], ["O", 0.8415, 0.1871, 0.634], ["O", 0.2553, 0.6891, 0.7641], ["Al", 0.8555, 0.0045, 0.7519], ["O", 0.4801, 0.0106, 0.9626], ["O", 0.6073, 0.5014, 0.9272], ["O", 0.1113, 0.5377, 0.8518], ["O", 0.7568, 0.69, 0.8743], ["O", 0.8542, 0.6706, 0.9623], ["O", 0.7717, 0.2398, 0.6838], ["O", 0.1177, 0.7616, 0.8789], ["O", 0.2864, 0.2675, 0.8014], ["O", 0.502, 0.4696, 0.6375], ["O", 0.2063, 0.0221, 0.8223], ["O", 0.5445, 0.8456, 0.6796], ["Si", 0.732, 0.6941, 0.7242], ["O", 0.4532, 0.1796, 0.7476], ["Si", 0.5001, 0.3445, 0.9471], ["O", 0.1725, 0.4264, 0.7819], ["Si", 0.695, 0.8483, 0.6724], ["N", 0.3868, 0.7202, 0.8271], ["O", 0.9691, 0.5062, 0.76], ["O", 0.6828, 0.8639, 0.9636], ["O", 0.3363, 0.7175, 0.8839], ["O", 0.174, 0.3477, 0.6357], ["Si", 0.3133, 0.4003, 0.7798], ["Al", 0.4787, 0.3347, 0.7264], ["Al", 0.8249, 0.5356, 0.7551], ["O", 0.8688, 0.5428, 0.8551], ["O", 0.4301, 0.6677, 0.7274], ["O", 0.4901, 0.981, 0.6371], ["O", 0.0106, 0.306, 0.6796], ["N", 0.6667, 0.374, 0.9632], ["N", 0.1847, 0.9097, 0.9589], ["Si", 0.3748, 0.0435, 0.9408], ["O", 0.7197, 0.4492, 0.7857], ["O", 0.2915, 0.465, 0.8629], ["Si", 0.4424, 0.2901, 0.8889], ["O", 0.6618, 0.5151, 0.7328], ["Si", 0.3375, 0.1876, 0.8247], ["Si", 0.5005, 0.3269, 0.6527], ["Si", 0.4715, 0.0544, 0.7631], ["O", 0.8948, 0.7129, 0.7361], ["O", 0.6436, 0.3281, 0.637], ["O", 0.6578, 0.755, 0.827], ["O", 0.0304, 0.6533, 0.6849]]}, "definitions": "The barrier for holes is the channel's valence edge less the insulator's, and that for electrons is the insulator's conduction edge less the channel's. By our own rule, the glass's valence edge passes over one filled level for every 20 anions, which in oxides usually puts it 0.2 to 0.7 eV under the highest, and with nitrogen can put it further. Its conduction edge passes over up to as many empty levels that are spread over fewer than ten atoms.", "run_times": ["r²SCAN and HSE06 on the channel's crystal (8 atoms): 8 s on 16 vCPUs (Intel Xeon).", "melt, quench and vibrations of the glass with PET-MAD, 6 runs (117 atoms): 2,857 to 3,039 s each on 4 vCPUs (AMD EPYC).", "r²SCAN relaxation of the glass in the DFT code, 6 runs (117 atoms): 100 to 266 s each on 16 vCPUs (AMD EPYC, Intel Xeon).", "levels of the glass in the DFT code, once with HSE06 and twice with dielectric-dependent PBE0, 6 runs (117 atoms): 205 to 927 s each on 16 vCPUs (AMD EPYC, Intel Xeon).", "melt and quench of the insulator on the channel with PET-MAD, 10 runs (291 atoms): 1,005 to 1,940 s each on 16 vCPUs (AMD EPYC, Intel Xeon).", "r²SCAN relaxation of the stack in the DFT code, 10 runs (387 atoms): 140 to 249 s each on 16 vCPUs (AMD EPYC, Intel Xeon)."]}